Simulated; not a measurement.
{"formula": "NaBaAgSnSe4", "space_group": "I-4", "property": "Bader charges", "method": {"name": "r²SCAN+rVV10, with Bader's analysis of the density", "program": "our DFT code", "known_error": "In our tests on over 100 crystals, our DFT code's and VASP's mean charges of an element differed by 0.01 e in the median, and by about 0.3 e at most, in perchlorates, where our DFT code's match a calculation with all the electrons."}, "notes": ["A Bader charge is not an oxidation state: in a salt it's usually smaller, and in an alloy it also counts how the atoms share the space.", "Our own script averages the atoms' charges, and gives any maximum of the density on a bond between two like atoms of a non-metal or metalloid to those atoms.", "The values leave out spin–orbit coupling.", "The remaining notes are on the crystal's structure and ground state.", "r²SCAN+rVV10 puts Cu's and Ag's filled d levels too high, so such a compound's gap is typically 0.6 to 1.1 eV too narrow, and can close."], "values": {"mean_charges_e": {"Na": 0.84, "Ag": 0.3, "Ba": 1.5, "Sn": 1.28, "Se": -0.98}, "mean_basin_volumes_Å3": {"Na": 10.5, "Ag": 24.8, "Ba": 28.4, "Sn": 20.0, "Se": 36.2}}, "structure": {"cell": {"a": 7.429, "c": 8.273}, "sites": [["Na", "2a", 0, 0, 0], ["Ag", "2b", 0, 0, 0.5], ["Ba", "2c", 0, 0.5, 0.25], ["Sn", "2d", 0, 0.5, 0.75], ["Se", "8g", 0.1917, 0.2919, 0.5791]], "relaxed_in": "r²SCAN+rVV10", "starting_structure": "a calculated one from the Open Quantum Materials Database"}, "ground_state": {"method": "r²SCAN+rVV10", "program": "our DFT code", "energy_above_hull_meV_per_atom": 8, "magnetic_order": "none"}, "run_times": {"this_property": ["Our DFT code, r²SCAN+rVV10 single point with Bader charges (8 atoms, 192 k-points): 36 s on 4 vCPUs (Intel Xeon)."]}}